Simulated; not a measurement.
{"property": "core-level binding energies and their shifts (XPS)", "surface": "bare NiSi(010), in the setting Pnma, whose b is the shortest axis", "species": "SiH2Cl2 (dichlorosilane), adsorbed whole. 2 of its Cl are each bonded to 1 Ni of the surface; its Si is bonded to 1 Si of the surface.", "structure_from": "r²SCAN+rVV10 in our DFT code relaxed it, after a search with a learned potential. It's the lowest structure found in which the adsorbate stays whole, but the search also met a lower product of a reaction. In that functional it lies at -1.61 eV from the clean slab and the free adsorbate.", "series": ["Core levels after adsorption of the chlorosilanes on bare NiSi(010), in the setting Pnma, whose b is the shortest axis, changing the number of Cl", "Core levels after adsorption of the disubstituted silanes, SiH2X2, on bare NiSi(010), in the setting Pnma, whose b is the shortest axis, changing the group X", "Core levels after adsorption of SiH2Cl2 on bare silicides and aluminides, changing the compound"], "slab": "The slab was cut from the bulk crystal, with 5 atomic layers. The lowest 2 are held at the bulk's places. Here its cell has 40 Ni, 41 Si, 2 H and 2 Cl in all, on 1.13 nm², which makes 0.89 of the added species per nm². This five-layer slab takes a (1×2) distortion of up to 0.5 Å, which is calculated and not a measured one, and an adsorbate can change it. The clean face is metastable, as a rearranged form of a slab of 80 atoms lies about 0.1 eV lower in r²SCAN+rVV10.", "definition": "A binding energy is the energy that takes one electron out of that atom's core shell, with the other electrons relaxed and the nuclei held, as in the main line of an X-ray photoelectron spectrum (XPS). It counts from the Fermi level. For a shift from a gas, the clean face's work function is added. A shift is this line less the other, so that a positive one is a higher binding energy. Its initial-state part is the change in the depth of the shell's Kohn–Sham level without a hole, and its final-state part is the rest, which is negative where the hole is better screened. Satellites, multiplets and vibrations are left out.", "method": "Plane-wave PAW DFT in VASP 6.6.1, in r²SCAN, RPBE and PBEsol, all on that one structure, with a cutoff of 450 eV, real-space projectors, Gaussian smearing of 0.15 eV, a shifted 3×3 mesh, and the Coulomb kernel cut off across the vacuum. The PAW files are Ni, Si_GW, H and Cl_GW. Each energy is the difference of two self-consistent total energies, with and without the hole (ΔSCF). The hole is spherical and has no spin, and the rest of the core is frozen. The runs have no spin. The electron goes to the Fermi level. Our own classical correction, for a charge and its mirror image with the calculated dipole, takes out the repulsion of the hole's periodic images. Charges are Bader's, from critic2, and count the hole's own. They're only a rough guide to a shift, since a hole makes its atom's basin swell, and the border between two atoms of one element moves easily. So a species' gain of Bader electrons overstates what the hole draws from the slab, most of all where its atom is bonded to the surface. A bond here is a distance within about 0.4 Å of the sum of two covalent radii.", "scale": "The calculation gives only differences, so each functional is made to match one measured line of each element, which no shift depends on: Si 2p3/2 at 107.1 eV in SiH4 gas (our estimate from the 107.3 eV that Ozaki et al., 2016 give for Si 2p, which we take for the doublet's centre); Cl 2p3/2 at 207.39 eV in HCl gas (as given by Beach, 1985); Ni 2p3/2 at 852.8 eV from the Fermi level in NiAl (as given by Hsu et al., 1988).", "known_errors": "Our lab check was on faces of metals, clean and with atoms or small molecules. r²SCAN missed 19 measured shifts of the substrate's own top atoms by 0.07 eV on average, or 20% of their mean size (RPBE by 0.06 eV and PBEsol by 0.06 eV), and by 0.1 at most, and had the right sign in 15 of the 15 of 0.2 eV or more. It missed 34 binding energies by 0.20 eV on average, or 0.05% (RPBE by 0.26 eV and PBEsol by 0.27 eV), and by 0.7 at most. In a change of those from one species or surface to another it missed by 0.29 eV, or 23% of the changes' mean size. That met our own marks. It had no case like this one, with such a species on this sort of substrate, so these values' errors may be larger. The scale of Ni is set in a metallic crystal, and carries over to other materials less well. On such scales r²SCAN's binding energies of gases were off from measurements by -0.1 to +0.1 eV for Sn, -1.2 to -0.3 eV for Ti, -1.1 to -0.3 eV for Cr, +0.3 to +0.4 eV for Fe and +0.2 to +0.9 eV for Co (at most 0.3%), and no other element was tested. A distance between such a line and another element's has that error too, and shifts between like compounds should be surer. On the molecules by which we chose the PAW files, r²SCAN's shifts differed on average from those of all-electron PySCF, whose whole core relaxes, by 0.18 eV for Si (7%; 6 molecules; 0.11 eV in the final-state part alone), 0.09 eV for Cl (3%; 7 molecules; 0.03 eV in the final-state part alone) and 0.08 eV for Ni (8%; 3 molecules; 0.23 eV in the final-state part alone). In tests on Al, Cu or Ru, a line moved by 0.02 eV on average and 0.07 at most with the holes twice as far apart, at the same coverage (6 holes, in PBEsol); by 0.01 eV on average and 0.02 at most with a finer k-mesh (6 holes, in PBEsol); by 0.04 eV on average and 0.14 at most with a cutoff of 600 eV and exact projectors (6 holes, in r²SCAN). At the top of a tall species the holes' distance moved one by 0.11 eV. No thicker slab of a metal was tested. No shift of a surface species from a free molecule was checked against measurements, and such a one also has the error of the face's vacuum level. The lines are for this coverage, and include the field of the species in the other cells. In three PBEsol tests outside metals, a quarter of the coverage moved a line by 0.14 to 0.37 eV, or 14 to 27% of the species' change to the vacuum level. A line also depends on its structure: bonds 0.02 Å shorter moved one molecule's Hf 4f by 0.22 eV.", "substrate": {"about": "Its own lines are of a hole in a supercell of 96 atoms of the bulk crystal, at the slab's calculated lattice. The scales' crystals have lattices of their own, so even a pure metal's line can differ a little from the one that sets its scale.", "binding_energy_eV": {"Ni 2p3/2": {"r²SCAN": 853.74, "RPBE": 853.68, "PBEsol": 853.66}, "Si 2p3/2": {"r²SCAN": 99.57, "RPBE": 99.68, "PBEsol": 99.77}}, "clean_face's_work_function_eV": {"r²SCAN": 4.72, "RPBE": 4.54, "PBEsol": 4.73}, "work_function_with_the_species_in_r²SCAN_eV": 4.87}, "lines": [{"line": "Si 2p3/2", "atom": "Si1", "which_is": "Si in SiH2Cl2, bonded to 2 H and 2 Cl, and to Si of the surface", "atoms_like_it_with_itself": 1, "bond_lengths_ang": {"H": [1.48, 1.63], "Cl": [2.29, 2.33], "surface Si": [2.38]}, "height_over_the_clean_face's_outermost_heavy_atom_ang": 2.0, "binding_energy_eV": {"r²SCAN": 100.61, "RPBE": 100.59, "PBEsol": 100.6}, "shifts": [{"from": "the substrate's own line", "eV": {"r²SCAN": 1.04, "RPBE": 0.91, "PBEsol": 0.84}, "initial-state_part_in_r²SCAN_eV": 0.7, "final-state_part_in_r²SCAN_eV": 0.34}, {"from": "free SiH2Cl2's Si bonded to 2 H and 2 Cl", "eV": {"r²SCAN": -3.52, "RPBE": -3.56, "PBEsol": -3.4}, "initial-state_part_in_r²SCAN_eV": -0.1, "final-state_part_in_r²SCAN_eV": -3.42}], "in_r²SCAN": {"bader_charge_without_and_with_the_hole_e": [1.7, 0.69], "species'_gain_of_bader_electrons_with_the_hole": 1.0, "correction_for_the_hole's_images_already_included_eV": -0.01}}, {"line": "Cl 2p3/2", "atom": "Cl2", "which_is": "Cl in SiH2Cl2, bonded to Si, and to Ni of the surface", "atoms_like_it_with_itself": 2, "bond_lengths_ang": {"Si": [2.29], "surface Ni": [2.33]}, "height_over_the_clean_face's_outermost_heavy_atom_ang": 2.3, "binding_energy_eV": {"r²SCAN": 198.57, "RPBE": 198.59, "PBEsol": 198.61}, "shifts": [{"from": "free SiH2Cl2's Cl bonded to Si", "eV": {"r²SCAN": -3.17, "RPBE": -3.26, "PBEsol": -3.11}, "initial-state_part_in_r²SCAN_eV": -0.16, "final-state_part_in_r²SCAN_eV": -3.01}], "in_r²SCAN": {"bader_charge_without_and_with_the_hole_e": [-0.68, -0.07], "species'_gain_of_bader_electrons_with_the_hole": 0.6, "correction_for_the_hole's_images_already_included_eV": -0.03}}, {"line": "Ni 2p3/2", "atom": "Ni3", "which_is": "surface Ni bonded to 4 Si, and to Cl of the species", "atoms_like_it_with_itself": 2, "bond_lengths_ang": {"Si": [2.24, 2.25, 2.32, 2.37], "species Cl": [2.33]}, "height_over_the_clean_face's_outermost_heavy_atom_ang": 0.2, "binding_energy_eV": {"r²SCAN": 852.87, "RPBE": 852.83, "PBEsol": 852.83}, "shifts": [{"from": "the substrate's own line", "eV": {"r²SCAN": -0.87, "RPBE": -0.85, "PBEsol": -0.83}, "initial-state_part_in_r²SCAN_eV": -0.82, "final-state_part_in_r²SCAN_eV": -0.05}], "in_r²SCAN": {"bader_charge_without_and_with_the_hole_e": [-0.31, 0.05], "range_of_the_like_atoms'_initial-state_shifts_from_this_one_eV": [0.0, 0.08], "correction_for_the_hole's_images_already_included_eV": 0.0}}, {"line": "Si 2p3/2", "atom": "Si4", "which_is": "surface Si bonded to 4 Ni and Si, and to Si of the species", "atoms_like_it_with_itself": 1, "bond_lengths_ang": {"Ni": [2.28, 2.39, 2.42, 2.45], "Si": [2.49], "species Si": [2.38]}, "height_over_the_clean_face's_outermost_heavy_atom_ang": 0.1, "binding_energy_eV": {"r²SCAN": 99.17, "RPBE": 99.28, "PBEsol": 99.4}, "shifts": [{"from": "the substrate's own line", "eV": {"r²SCAN": -0.4, "RPBE": -0.4, "PBEsol": -0.37}, "initial-state_part_in_r²SCAN_eV": -0.42, "final-state_part_in_r²SCAN_eV": 0.02}], "in_r²SCAN": {"bader_charge_without_and_with_the_hole_e": [0.37, -0.71], "correction_for_the_hole's_images_already_included_eV": 0.0}}], "agreement_of_the_functionals": {"shifts_whose_sign_they_agree_on": 5, "shifts_whose_sign_they_disagree_on": 0, "their_mean_span": "0.12 eV, or 7% of the shifts' mean size"}, "clean_face's_top_atoms'_binding_energies_in_r²SCAN_eV": ["Si bonded to 4 Ni and Si, 0.0 Å deep: 98.99", "Ni bonded to 4 Si, 0.0 Å deep: 852.90", "Si bonded to 5 Ni, 0.0 Å deep: 99.49", "Ni bonded to 5 Si, 0.1 Å deep: 852.82", "Ni bonded to 6 Si, 1.4 Å deep: 853.49", "Si bonded to 6 Ni and Si, 1.7 Å deep: 99.35", "Ni bonded to 6 Si, 2.0 Å deep: 853.55"], "structure": {"about": "In Å, with z along the outward normal. The atoms with lines are numbered, and the rest of the species and the slab's nearest atoms follow.", "cell_ang": [[10.179, 0.0, 0.0], [0.0, 11.095, 0.0], [0.0, 0.0, 21.0]], "atoms": ["Si1 0.00 0.00 0.00", "Cl2 1.54 1.68 0.25", "Ni3 2.16 2.47 -1.86", "Si4 -1.12 0.93 -1.88", "H -0.33 0.15 1.43", "H 1.28 -0.86 -0.53", "Cl -0.97 -2.12 0.11", "Si 1.35 -1.68 -2.06", "Si 3.13 3.43 -3.64", "Si 3.90 1.08 -2.17", "Ni -2.82 2.45 -1.99", "Ni -0.36 -3.15 -1.85", "Si 0.70 1.60 -3.44", "Si 1.46 4.72 -2.07", "Ni -2.72 -0.07 -3.34", "Ni -0.19 -0.62 -3.48", "Ni -0.33 3.24 -2.13", "Ni 4.83 3.19 -2.17", "Ni 2.32 -0.04 -3.46", "Si -1.90 3.43 -3.73", "Si -1.15 0.50 -5.23", "Ni 2.25 2.00 -5.26", "Ni -2.86 -3.90 -2.15", "Si -3.71 -1.72 -2.06", "Ni 2.25 -3.85 -2.15", "Si -4.28 1.59 -3.46"]}, "run_times": ["the ground state of a slab in VASP, in PBEsol and then RPBE and then r²SCAN (85 atoms): 1,631 s on 16 vCPUs (AMD EPYC).", "a core hole of a slab in VASP, in PBEsol and then RPBE and then r²SCAN, 4 runs (85 atoms): 1,272 to 1,951 s each on 16 vCPUs (AMD EPYC, Intel Xeon)."]}